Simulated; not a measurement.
{"conductor": "NiAl (CsCl type)", "boundary": "Σ3 (111)[1-10] symmetric tilt boundary", "disorientation_deg": 60.0, "guest": "Ru in place of Al", "series": ["The resistance that guests add to the Σ3 (111)[1-10] symmetric tilt boundary of NiAl (CsCl type)", "The resistance that Ru adds to conductors' grain boundaries"], "method": "Landauer transmission at zero bias between two semi-infinite perfect crystals, from plane-wave PAW DFT in our DFT code, in r²SCAN, PBEsol and LAK (the meta-GGA of Lebeda, Aschebrock and Kümmel), all on one structure. The junction's potential comes from a slab of 61 atoms, with about 15 Å or more of each crystal, k-points that span 38 Å or more, a Gaussian smearing of 0.1 eV and no search for lower electronic states. Each crystal's potential comes from a bulk run of its own. The plane waves fade out smoothly around 480 eV in r²SCAN, 360 eV in PBEsol and 570 eV in LAK. The conductance per area, G, is averaged over the electrons' energies at 300 K, with the atoms at rest, and is summed over 1,523 inequivalent k-points in r²SCAN, which the program refined. With G₁ and G₂ the perfect crystals' ballistic conductances, the specific resistance is 1/G − (1/G₁ + 1/G₂)/2, a formula that takes the arriving electrons' directions to be randomised. 1 fΩ m² is 10⁻¹⁵ Ω m². Those sizes and methods are of the cell with 7.04 guests per nm². The clean boundary has the same cutoffs, in its own repeat.", "structure_found_by": "The clean boundary is flat, ordered and at 0 K. 665 trials on interatomic potentials, ranked by the learned potential PET-MAD, proposed its forms, at the crystal's own composition. r²SCAN relaxed the best in a periodic bicrystal, whose boundaries are about 14 Å apart, and this is the lowest that ended soundly, or the simplest that ties with it. It was then set between two perfect crystals at r²SCAN's lattice, which were held at the offset of that bicrystal's grains, and r²SCAN relaxed the 21 Å between them again, in a slab with about 7 Å or more of each. At 1.76 guests per nm², a learned potential proposed the guest's sites, r²SCAN relaxed 3 of them, and the lowest sound one was taken. Each denser cell starts from that site in a smaller repeat, with no new search, so it needn't be the lowest form at its coverage, and whether it would form wasn't calculated. Every cell was relaxed as a bicrystal with guests at one of its two boundaries, whose grains could part and slide, and then between perfect crystals as the clean one was. The guests are an ordered array, and not a random one. The dilute guest had no moment over 0.1 μB, so no cell has spin.", "tests": "On 15 ordered grain boundaries in 11 conductors, 25 Å of each crystal in the slab changed the resistance by at most 0.5%. Relaxing a region about 10 Å thicker around each of those boundaries changed its resistance by at most 2%. As a second code, SIESTA with TBtrans repeated 200 of our smaller ordered boundaries in PBEsol, on the same structures and by the same formula. Of those, 95 had a guest, and 183 were drawn at random. It gave no result on 2 more. Our DFT code's whole resistance differed from SIESTA's by a median 1.3%, and by at most 20%. In seven null tests, in which the guest was the host's own atom in a shaken supercell, the resistance came within 1.5% of the clean boundary's, and our margin for a real change is twice that. Without the refined run, what the guests add in the main method moved by a median 0.2% of the clean boundary's resistance, and by at most 3%, in 51 cells of 19 cases. A null test at copper's coherent twin was then 3.6% off, so without that run the margin is 7% at a boundary that reflects under a tenth.", "lab_check": "We found no usable measurement of what a known amount of an impurity adds to a boundary's resistance. On elemental metals' clean boundaries this method missed its lab check, as in earlier studies, since real polycrystals resisted up to several times as much.", "the_dilute_site": {"about": "In r²SCAN, PBEsol and RPBE, on r²SCAN's structures, scaled to each method's lattice, at a fixed length and at 0 K. A negative energy favours the boundary over the guest's lowest such site in the bulk. In 20 tests, twice the area moved such an energy by about 0.04 eV on average (3 to 6% of the mean size), and by 0.2 eV at most. The lab check above isn't of these energies.", "sort": "in place of Al", "distance_from_the_boundary's_plane_A": 0.0, "segregation_energy_eV": {"r²SCAN": -0.62, "PBEsol": -0.54, "RPBE": -0.47}}, "by_coverage": [{"guests_per_nm2": 1.76, "guests'_spacing_along_their_rows_and_between_those_A": [8.1, 7.0], "doubts": ["Some of these results are doubtful; see the notes after them."], "results": {"r²SCAN": {"specific_resistance_fOhm_m2": 1.02, "conductance_per_fOhm_m2": 0.5146, "perfect_crystal's_ballistic_conductance_per_fOhm_m2": 1.08, "percent_of_channels_reflected": 52.3, "program's_estimate_of_the_k_sum's_error_in_the_conductance_percent": 0.7}, "PBEsol": {"specific_resistance_fOhm_m2": 0.999, "conductance_per_fOhm_m2": 0.5202, "perfect_crystal's_ballistic_conductance_per_fOhm_m2": 1.08, "percent_of_channels_reflected": 52.0, "program's_estimate_of_the_k_sum's_error_in_the_conductance_percent": 0.7}, "LAK": {"specific_resistance_fOhm_m2": 1.04, "conductance_per_fOhm_m2": 0.5092, "perfect_crystal's_ballistic_conductance_per_fOhm_m2": 1.08, "percent_of_channels_reflected": 52.7, "program's_estimate_of_the_k_sum's_error_in_the_conductance_percent": 0.6}}, "clean_boundary's_specific_resistance_fOhm_m2": {"r²SCAN": 0.7, "PBEsol": 0.679, "LAK": 0.718}, "added_resistance_fOhm_m2": {"r²SCAN": 0.317, "PBEsol": 0.32, "LAK": 0.317}, "added_as_percent_of_the_clean": {"r²SCAN": 45, "PBEsol": 47, "LAK": 44}, "agreement": "All 3 methods with a value have it raise the resistance, by 44% to 47%.", "in_r²SCAN": {"guest's_neighbours_within_1.25_times_its_shortest_bonds_A": {"Ni": [2.62, 2.62, 2.62, 2.62, 2.62, 2.62, 2.62, 2.62], "Al": [2.85, 2.85, 2.85, 2.85, 2.85, 2.85]}, "widening_over_the_clean_boundary_A": -0.03, "grains'_slide_from_the_start_A": 0.0, "largest_change_in_a_distance_under_3.5_A_from_the_start_A": 0.01, "guest's_Bader_charge_e": -0.53}, "notes_on_the_results": {"doubts": ["In r²SCAN and PBEsol and LAK this cell or the clean one lacks the second, refined self-consistent run, so their difference is less sure."]}}, {"guests_per_nm2": 3.52, "guests'_spacing_along_their_rows_and_between_those_A": [4.0, 7.0], "doubts": ["Some of these results are doubtful; see the notes after them."], "results": {"r²SCAN": {"specific_resistance_fOhm_m2": 0.895, "conductance_per_fOhm_m2": 0.549, "perfect_crystal's_ballistic_conductance_per_fOhm_m2": 1.08, "percent_of_channels_reflected": 49.2, "program's_estimate_of_the_k_sum's_error_in_the_conductance_percent": 0.6}, "PBEsol": {"specific_resistance_fOhm_m2": 0.891, "conductance_per_fOhm_m2": 0.5513, "perfect_crystal's_ballistic_conductance_per_fOhm_m2": 1.08, "percent_of_channels_reflected": 49.1, "program's_estimate_of_the_k_sum's_error_in_the_conductance_percent": 0.6}, "LAK": {"specific_resistance_fOhm_m2": 0.896, "conductance_per_fOhm_m2": 0.5483, "perfect_crystal's_ballistic_conductance_per_fOhm_m2": 1.08, "percent_of_channels_reflected": 49.1, "program's_estimate_of_the_k_sum's_error_in_the_conductance_percent": 0.6}}, "clean_boundary's_specific_resistance_fOhm_m2": {"r²SCAN": 0.7, "PBEsol": 0.679, "LAK": 0.718}, "added_resistance_fOhm_m2": {"r²SCAN": 0.196, "PBEsol": 0.212, "LAK": 0.178}, "added_as_percent_of_the_clean": {"r²SCAN": 28, "PBEsol": 31, "LAK": 25}, "agreement": "All 3 methods with a value have it raise the resistance, by 25% to 31%.", "in_r²SCAN": {"guest's_neighbours_within_1.25_times_its_shortest_bonds_A": {"Ni": [2.61, 2.61, 2.62, 2.62, 2.62, 2.62, 2.64, 2.64], "Al": [2.81, 2.81, 2.81, 2.81, 2.85, 2.85]}, "widening_over_the_clean_boundary_A": -0.05, "grains'_slide_from_the_start_A": 0.0, "largest_change_in_a_distance_under_3.5_A_from_the_start_A": 0.07, "guest's_Bader_charge_e": -0.6}, "notes_on_the_results": {"doubts": ["In r²SCAN and PBEsol and LAK this cell or the clean one lacks the second, refined self-consistent run, so their difference is less sure."]}}, {"guests_per_nm2": 7.04, "guests'_spacing_along_their_rows_and_between_those_A": [4.0, 3.5], "doubts": ["Some of these results are doubtful; see the notes after them."], "results": {"r²SCAN": {"specific_resistance_fOhm_m2": 0.634, "conductance_per_fOhm_m2": 0.6415, "perfect_crystal's_ballistic_conductance_per_fOhm_m2": 1.08, "percent_of_channels_reflected": 40.6, "program's_estimate_of_the_k_sum's_error_in_the_conductance_percent": 0.4}, "PBEsol": {"specific_resistance_fOhm_m2": 0.648, "conductance_per_fOhm_m2": 0.6372, "perfect_crystal's_ballistic_conductance_per_fOhm_m2": 1.08, "percent_of_channels_reflected": 41.3, "program's_estimate_of_the_k_sum's_error_in_the_conductance_percent": 0.3}, "LAK": {"specific_resistance_fOhm_m2": 0.645, "conductance_per_fOhm_m2": 0.6359, "perfect_crystal's_ballistic_conductance_per_fOhm_m2": 1.08, "percent_of_channels_reflected": 41.0, "program's_estimate_of_the_k_sum's_error_in_the_conductance_percent": 0.4}}, "clean_boundary's_specific_resistance_fOhm_m2": {"r²SCAN": 0.7, "PBEsol": 0.679, "LAK": 0.718}, "added_resistance_fOhm_m2": {"r²SCAN": -0.066, "PBEsol": -0.032, "LAK": -0.073}, "added_as_percent_of_the_clean": {"r²SCAN": -9, "PBEsol": -5, "LAK": -10}, "agreement": "All 3 methods with a value have it lower the resistance, by 5% to 10%.", "in_r²SCAN": {"guest's_neighbours_within_1.25_times_its_shortest_bonds_A": {"Ni": [2.6, 2.6, 2.62, 2.62, 2.62, 2.62, 2.62, 2.62], "Al": [2.79, 2.79, 2.79, 2.79, 2.79, 2.79]}, "widening_over_the_clean_boundary_A": -0.07, "grains'_slide_from_the_start_A": 0.01, "largest_change_in_a_distance_under_3.5_A_from_the_start_A": 0.06, "guest's_Bader_charge_e": -0.67}, "notes_on_the_results": {"doubts": ["In r²SCAN and PBEsol and LAK this cell or the clean one lacks the second, refined self-consistent run, so their difference is less sure."]}}], "the_boundary": {"about": "In r²SCAN, for the clean boundary in the periodic bicrystal. A bond joins unlike atoms within 3.1 Å. An atom is disturbed if its neighbours lie, as a root mean square, over a tenth of the shortest bond from their places in either grain.", "lattice_constants_A": [2.864, 2.864, 2.864], "energy_J_m2": 0.834, "excess_volume_A3_per_A2": 0.34, "repeat's_area_A2": 14.2, "the_boundary's_plane_is": "a mirror", "disturbed_atoms_per_nm2": 35.2, "net_bonds_missing_per_nm2": 14.1, "shortest_distances_A": {"bicrystal": {"Al–Al": 2.83, "Al–Ni": 2.34, "Ni–Ni": 2.36}, "bulk": {"Al–Al": 2.86, "Al–Ni": 2.48, "Ni–Ni": 2.86}}}, "structure_at_7.04_guests_per_nm2": {"guest's_place_among_the_atoms_between_counted_from_0": 12, "repeat_in_the_plane_A": [[4.05, 0.0, 0.0], [2.025, 3.5074, 0.0]], "lower_crystal": {"fills_the_heights_below_A": 3.067, "vectors_A": [[-2.025, 3.5074, 0.0], [-4.05, 0.0, 0.0], [-2.025, 1.1691, 1.6534]], "atoms_A": [["Ni", 3.04, 1.757, 4.307], ["Al", 3.04, 1.757, 6.787]]}, "atoms_between_A": [["Al", 5.065, 2.926, 3.475], ["Ni", 3.04, 1.757, 4.31], ["Al", 1.015, 0.588, 5.129], ["Ni", 5.064, 2.926, 5.955], ["Al", 3.039, 1.757, 6.797], ["Ni", 1.014, 0.588, 7.589], ["Al", 5.064, 2.926, 8.447], ["Ni", 3.039, 1.757, 9.296], ["Al", 1.014, 0.588, 10.038], ["Ni", 5.064, 2.926, 10.932], ["Al", 3.039, 1.757, 12.002], ["Ni", 1.014, 0.588, 12.355], ["Ru", 5.063, 2.926, 13.53], ["Ni", 1.013, 0.587, 14.705], ["Al", 3.038, 1.756, 15.059], ["Ni", 5.063, 2.926, 16.128], ["Al", 1.014, 0.587, 17.023], ["Ni", 3.039, 1.756, 17.764], ["Al", 5.064, 2.926, 18.614], ["Ni", 1.014, 0.588, 19.471], ["Al", 3.039, 1.757, 20.264], ["Ni", 5.064, 2.926, 21.106], ["Al", 1.014, 0.588, 21.931], ["Ni", 3.039, 1.757, 22.751], ["Al", 5.065, 2.926, 23.585]], "upper_crystal": {"fills_the_heights_above_A": 23.994, "vectors_A": [[2.025, -3.5074, 0.0], [4.05, 0.0, 0.0], [2.025, -1.1691, 1.6534]], "atoms_A": [["Ni", 3.04, 1.757, 17.794], ["Al", 3.04, 1.757, 20.274]]}}, "run_times": ["r²SCAN relaxation between two leads, in our DFT code, 2 runs (41 atoms): 14 to 96 s each on 16 vCPUs (AMD EPYC).", "r²SCAN relaxation of a bicrystal and its third vector, in our DFT code, 2 runs (128 atoms): 12 to 175 s each on 32 vCPUs (AMD EPYC, Intel Xeon).", "r²SCAN relaxation between two leads, in our DFT code, 2 runs (82 to 164 atoms): 116 to 316 s each on 32 vCPUs (Intel Xeon).", "r²SCAN transmission in our DFT code, 2 runs (122 to 244 atoms): 1,693 to 3,824 s each on 32 vCPUs (Intel Xeon).", "PBEsol transmission in our DFT code, 2 runs (122 to 244 atoms): 1,215 to 3,847 s each on 32 vCPUs (Intel Xeon).", "LAK transmission in our DFT code, 2 runs (122 to 244 atoms): 3,903 to 8,924 s each on 32 vCPUs (Intel Xeon).", "r²SCAN transmission in our DFT code, 2 runs (61 atoms): 159 to 872 s each on 16 vCPUs (AMD EPYC, Intel Xeon 6975P-C).", "PBEsol transmission in our DFT code, 2 runs (61 atoms): 201 to 768 s each on 16 vCPUs (AMD EPYC, Intel Xeon).", "LAK transmission in our DFT code, 2 runs (61 atoms): 148 to 2,700 s each on 16 vCPUs (AMD EPYC, Intel Xeon).", "r²SCAN relaxation of a bicrystal and its third vector, in our DFT code, 4 runs (32 to 64 atoms): 16 to 485 s each on 16 vCPUs (Intel Xeon)."]}